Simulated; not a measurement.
{"material": "amorphous Si₆₀Al₄₀ oxide", "family": "silicate glasses and oxynitrides", "design": {"base": "Si", "second": "Al", "second_percent": 40, "third": null, "third_percent": 0, "fourth": null, "fourth_percent": 0, "nitrogen": 0}, "nominal_atomic_percent": {"Al": 14.29, "O": 64.29, "Si": 21.43}, "method": "One cell of this glass, which learned potentials quenched from the melt and DFT then relaxed. One cell's values scatter about the glass's. Springs kept the hot anions from pairing. So fast a quench leaves more disorder than a real glass has, and the composition may really crystallise or unmix. VASP then calculated the cells in r²SCAN+rVV10 at one k-point, without spin. A cell counts as relaxed if no force is over 0.15 eV/Å. A learned potential proposes how the ions follow a strain or a field, and directions in which it slides are pinned. That can leave one cell's modulus a fifth too high. The moduli are Voigt's averages, an upper bound. Neighbours are counted within 1.32 times the cation's usual distance to its three nearest anions, and their means are over the cations. The mean bond length averages each kind of bond's median. The formation energy is from the elements' crystals and molecules, whose runs had their own cutoff and k-meshes, with no correction. The electrons' responses are plain r²SCAN's. The spectrum is of independent electrons on a finer mesh, with the empty bands raised by HSE06's shift. Tauc's line is fitted where α is 30,000 to 200,000 per cm, and no gap is given where it ends well below the cells' lowest transitions. The index is at 633 nm, from ε∞ in a finite field, with that spectrum's dispersion.", "check_against_measurements": {"summary": "Against measurements on dense films and bulk glasses of oxides and oxynitrides, this method's mean error, and its root-mean-square error in a change, were: density 1% low and 5% (45 cases); Young's modulus 18% low and 21% (29 cases); index 1% high and 3% (34 cases); dielectric constant κ 3% low and 37% (76 cases); Tauc gap 13% low and 23% (31 cases, and 1 with no value). Over amorphous materials of all sorts, they were 1% high and 2% for 50 bond lengths, and 1% high and 13% for 53 coordination numbers. No formation energy or thermal conductivity was compared.", "properties": {"density": {"bar": "met", "least_change_taken_as_resolved": "12%"}, "Young's modulus": {"bar": "missed, with an error in a change of 21% (23% among films), against a bar of 11% and 64% for predicting no change", "least_change_taken_as_resolved": "26%"}, "refractive index": {"bar": "missed, with an error in a change of 4.1% among films, against a bar of 3.5% and 19% for predicting no change", "least_change_taken_as_resolved": "7%"}, "dielectric constant κ": {"bar": "missed, with an error in a change of 37% (45% among films), against a bar of 15% and 90% for predicting no change", "least_change_taken_as_resolved": "57%"}, "Tauc gap": {"bar": "missed, with an error in a change of 23%, against a bar of 9% and 39% for predicting no change", "least_change_taken_as_resolved": "26%"}, "mean bond length": {"bar": "missed, with an error in a change of 2.7% among films, against a bar of 2% and 22% for predicting no change", "least_change_taken_as_resolved": "4%"}, "mean coordination number": {"bar": "missed, with an error in a change of 13% (15% among films), against a bar of 10% and 69% for predicting no change", "least_change_taken_as_resolved": "17%"}}}, "atoms_in_the_cell": {"Al": 14, "O": 63, "Si": 21}, "density_g_per_cm3": 2.404, "youngs_modulus_gpa": 80.571, "mean_coordination": 4.086, "mean_bond_length_angstrom": 1.687, "formation_energy_ev_per_atom": -3.005, "static_dielectric_constant": 4.751, "refractive_index": 1.512, "tauc_gap_ev": 6.42, "bulk_modulus_gpa": 49.493, "shear_modulus_gpa": 32.788, "electronic_dielectric_constant": 2.259, "hse06_gap_between_levels_at_gamma_ev": 5.444, "failures": [], "structure_from_the_learned_potential": {"cubic_cell_side_angstrom": 11.119, "positions_angstrom": {"Al": [[9.196, 5.176, 1.978], [4.829, 2.53, 3.149], [10.637, 10.589, 2.136], [7.63, 2.345, 1.869], [8.237, 2.039, 7.013], [5.951, 7.358, 9.521], [9.685, 8.301, 6.07], [9.355, 8.347, 3.291], [2.673, 3.929, 5.094], [5.276, 7.26, 6.631], [1.427, 9.465, 0.246], [10.162, 7.175, 0.529], [7.301, 4.912, 6.242], [10.435, 2.043, 8.741]], "O": [[2.295, 5.591, 4.974], [10.134, 5.38, 0.426], [7.799, 0.855, 5.823], [1.863, 5.359, 1.822], [2.119, 10.503, 7.253], [10.595, 3.412, 9.745], [5.486, 1.706, 4.702], [10.818, 9.352, 3.482], [5.857, 5.752, 6.16], [10.024, 2.467, 7.005], [10.062, 7.153, 4.743], [8.91, 7.47, 7.321], [7.471, 1.966, 0.179], [6.123, 0.572, 9.414], [10.667, 4.798, 5.906], [7.476, 6.637, 9.371], [10.286, 1.07, 2.441], [10.754, 10.243, 0.382], [8.523, 9.044, 4.818], [3.2, 3.415, 3.331], [9.132, 3.279, 2.063], [8.322, 4.885, 7.638], [3.173, 9.345, 0.343], [1.904, 7.817, 3.544], [5.218, 5.743, 2.896], [1.369, 9.808, 9.671], [8.944, 9.68, 1.908], [2.106, 7.999, 6.19], [0.778, 3.027, 2.429], [4.825, 7.389, 8.266], [8.269, 5.154, 4.823], [0.825, 7.595, 0.56], [5.139, 4.342, 0.654], [9.244, 8.267, 10.712], [4.589, 2.561, 9.966], [1.394, 2.964, 5.77], [7.517, 5.339, 1.47], [4.883, 1.595, 7.427], [4.411, 8.14, 2.267], [8.279, 10.708, 10.519], [0.685, 1.048, 8.761], [6.578, 7.842, 3.752], [8.536, 1.558, 8.776], [6.817, 3.12, 6.526], [10.202, 2.574, 4.498], [6.276, 10.374, 4.352], [1.263, 5.356, 10.343], [5.559, 8.07, 11.018], [4.214, 7.392, 4.81], [2.754, 3.21, 0.672], [4.716, 1.848, 1.548], [10.974, 9.367, 6.425], [4.192, 3.574, 5.807], [1.834, 10.144, 4.74], [7.514, 1.152, 3.099], [1.413, 10.145, 2.041], [6.338, 3.43, 2.73], [10.135, 6.016, 9.132], [6.289, 8.627, 6.294], [10.359, 4.986, 3.299], [3.321, 0.454, 9.219], [3.348, 6.758, 0.218], [9.417, 7.062, 2.114]], "Si": [[2.117, 3.777, 2.039], [1.432, 9.515, 6.22], [1.856, 6.256, 0.446], [9.192, 9.703, 0.255], [10.935, 3.204, 5.791], [6.886, 8.981, 4.885], [4.335, 2.933, 0.39], [10.822, 4.929, 10.102], [8.69, 6.278, 8.377], [10.406, 2.586, 2.887], [5.117, 7.268, 3.392], [7.563, 0.955, 10.063], [9.832, 5.529, 4.709], [5.293, 2.537, 6.209], [1.349, 9.335, 3.441], [2.545, 7.144, 4.89], [6.09, 4.838, 1.877], [1.829, 11.015, 8.767], [6.925, 0.708, 4.487], [4.142, 8.15, 0.642], [4.686, 1.245, 9.017]]}}, "structure_relaxed_by_dft": {"cubic_cell_side_angstrom": 11.092, "positions_angstrom": {"Al": [[9.176, 5.167, 1.976], [4.811, 2.508, 3.133], [10.61, 10.552, 2.123], [7.61, 2.346, 1.865], [8.223, 2.032, 6.999], [5.921, 7.336, 9.498], [9.655, 8.294, 6.063], [9.322, 8.327, 3.289], [2.669, 3.905, 5.074], [5.248, 7.247, 6.623], [1.422, 9.441, 0.238], [10.145, 7.161, 0.532], [7.284, 4.892, 6.231], [10.403, 2.03, 8.727]], "O": [[2.279, 5.565, 4.947], [10.134, 5.365, 0.439], [7.78, 0.843, 5.817], [1.874, 5.355, 1.82], [2.133, 10.485, 7.228], [10.58, 3.398, 9.728], [5.483, 1.708, 4.684], [10.794, 9.318, 3.463], [5.853, 5.75, 6.156], [10.005, 2.454, 6.998], [10.029, 7.145, 4.74], [8.887, 7.457, 7.313], [7.448, 1.983, 0.176], [6.101, 0.565, 9.396], [10.651, 4.786, 5.902], [7.44, 6.61, 9.347], [10.266, 1.061, 2.426], [10.725, 10.207, 0.369], [8.502, 9.044, 4.818], [3.201, 3.404, 3.316], [9.11, 3.277, 2.06], [8.313, 4.862, 7.622], [3.172, 9.355, 0.349], [1.912, 7.795, 3.518], [5.193, 5.735, 2.88], [1.366, 9.737, 9.625], [8.916, 9.654, 1.904], [2.086, 7.977, 6.165], [0.775, 3.027, 2.436], [4.78, 7.374, 8.257], [8.255, 5.125, 4.814], [0.831, 7.586, 0.564], [5.117, 4.329, 0.649], [9.215, 8.236, 10.678], [4.571, 2.563, 9.923], [1.395, 2.935, 5.75], [7.499, 5.326, 1.461], [4.867, 1.575, 7.402], [4.422, 8.151, 2.268], [8.247, 10.689, 10.505], [0.671, 1.022, 8.752], [6.575, 7.819, 3.761], [8.517, 1.557, 8.76], [6.806, 3.108, 6.517], [10.158, 2.568, 4.493], [6.243, 10.351, 4.336], [1.28, 5.355, 10.313], [5.57, 8.077, 10.99], [4.204, 7.373, 4.804], [2.732, 3.198, 0.658], [4.702, 1.831, 1.532], [10.944, 9.364, 6.409], [4.186, 3.567, 5.793], [1.832, 10.126, 4.72], [7.508, 1.144, 3.085], [1.409, 10.128, 2.025], [6.318, 3.418, 2.721], [10.112, 6.007, 9.121], [6.255, 8.623, 6.295], [10.348, 4.984, 3.292], [3.305, 0.441, 9.213], [3.362, 6.766, 0.224], [9.387, 7.048, 2.11]], "Si": [[2.115, 3.769, 2.035], [1.431, 9.499, 6.201], [1.871, 6.252, 0.448], [9.156, 9.674, 0.247], [10.911, 3.187, 5.783], [6.864, 8.971, 4.887], [4.314, 2.92, 0.376], [10.811, 4.917, 10.082], [8.669, 6.258, 8.364], [10.379, 2.576, 2.883], [5.11, 7.256, 3.389], [7.538, 0.963, 10.039], [9.818, 5.517, 4.703], [5.282, 2.527, 6.194], [1.352, 9.31, 3.421], [2.535, 7.115, 4.872], [6.07, 4.828, 1.868], [1.823, 10.971, 8.749], [6.912, 0.707, 4.474], [4.151, 8.164, 0.644], [4.666, 1.236, 8.991]]}}, "run_times": ["melt and quench on the learned potential PET-MAD-S 1.6 (with VASP's single points, to correct its pressure), 6 runs (98 atoms): 2,719 to 3,607 s each on 4 vCPUs (Intel Xeon).", "r²SCAN+rVV10 relaxation in VASP, 6 runs (98 atoms): 172 to 397 s each on 16 vCPUs (AMD EPYC, Intel Xeon).", "r²SCAN response to a field in VASP, 4 runs (98 atoms): 1,221 to 1,732 s each on 16 vCPUs (AMD EPYC).", "r²SCAN+rVV10 force constants in VASP, 4 runs (98 atoms): 395 to 569 s each on 16 vCPUs (AMD EPYC, Intel Xeon).", "r²SCAN+rVV10 elastic constants in VASP, 6 runs (98 atoms): 584 to 1,011 s each on 16 vCPUs (AMD EPYC, Intel Xeon).", "HSE06 levels in VASP, 4 runs (98 atoms): 61 to 290 s each on 16 vCPUs (AMD EPYC, Intel Xeon).", "r²SCAN optical spectrum in VASP, 4 runs (98 atoms): 350 to 1,149 s each on 16 vCPUs (AMD EPYC, Intel Xeon).", "r²SCAN response to a field in VASP (again, by damped steps, as the Born charges had missed their sum rule) (98 atoms): 1,344 s on 16 vCPUs (AMD EPYC)."]}